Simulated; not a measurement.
{"formula": "TlYS2", "space_group": "R-3m", "property": "refractive index and optical absorption", "method": {"name": "r²SCAN+rVV10 by independent particles, moved to HSE06's gap, without excitons, local fields, phonons or spin–orbit coupling", "program": "dft", "known_error": "In our tests on 54 crystals with direct gaps over 1.2 eV, it missed the refractive index measured below the gap by 3% on average, while Abbe numbers were about a quarter too high, and absorption near the edge was often only half the measured."}, "notes": ["If p, d or f levels of Tl form a band edge, spin–orbit coupling mixes them, which can shrink the spread between polarisations.", "The onsets share the error of HSE06's gap. In our tests on 150 semiconductors to which it gave 1 to 4 eV, HSE06 missed the measured gap by 0.3 eV on average, and was up to about 1 eV too narrow in ionic ones.", "Coordinates of k are in the reciprocal axes of the conventional cell.", "The remaining notes are on the crystal's structure and ground state.", "The gap in r²SCAN+rVV10 is typically 20 to 30% too narrow, by our tests.", "With spin–orbit coupling a gap in r²SCAN+rVV10 is usually too narrow, so it needn't be nearer the real one than the gap without."], "caution": "Some of these results are doubtful; see the notes after them.", "values": {"refractive_index_at_long_wavelengths": 2.57, "electronic_permittivity": 6.6, "refractive_index_at_589_nm": 2.74, "refractive_index_at_589_nm_by_polarisation": {"across c": 2.71, "along c": 2.82}, "birefringence_at_long_wavelengths": 0.087, "birefringence_at_589_nm": 0.11, "abbe_number": null, "onset_of_direct_absorption_at_1_per_μm_eV": 3.28, "onset_above_band_gap_eV": 1.23, "onset_of_direct_absorption_at_10_per_μm_eV": 3.71, "direct_absorption_at_589_nm_per_μm": 0, "efficiency_of_an_ideal_solar_cell_0.5_μm_thick_by_direct_absorption_percent": 1.3}, "structure": {"cell": {"a": 3.994, "c": 22.37}, "sites": [["Tl", "3a", 0, 0, 0], ["Y", "3b", 0, 0, 0.5], ["S", "6c", 0, 0, 0.2334]], "relaxed_in": "r²SCAN+rVV10", "starting_structure": "a calculated one from the Materials Project"}, "ground_state": {"method": "r²SCAN+rVV10", "program": "dft", "energy_above_hull_meV_per_atom": 0, "magnetic_order": "none"}, "notes_on_the_results": {"notes": ["Every transition is moved up by 0.40 eV, which makes the least direct gap 3.26 eV, as in HSE06. The band gap in HSE06 is 2.05 eV, and without phonons nothing is absorbed between the two.", "The transition across r²SCAN+rVV10's least direct gap, at the zone-boundary point k = (0.5, 0, 0.5), is allowed: its Kane energy 2|p|²/m is 1.08 eV, as a mean over polarisations (0.48 across c and 2.3 along c).", "Some polarisation reaches 1 per μm at 3.26 eV, and at 3.35 eV all of them do, a spread of 0.08 eV. By axis, it is first reached at 3.35 eV across c and 3.26 eV along c.", "Up to 10 eV, the mean ε₂, smoothed, has a peak of 16 at 4.6 eV.", "The mean index rises by 0.1486 from 656 to 486 nm, for an Abbe number of 11.7, which doesn't count, since with phonons the crystal would absorb some of that light across its indirect gap.", "Sunlight (AM1.5G) offers 13.4 mA/cm² above the band gap of 2.05 eV, of which a film 500 nm thick on a mirror, with no reflection at its front, absorbs 0.9 by direct transitions. With only the radiative loss of a perfect absorber with that gap, a film's efficiency would be 1.3%. With so indirect a gap a real film also absorbs with a phonon's help, as silicon does, and could be far more efficient.", "Spin–orbit coupling, which is left out, narrows the least direct gap by 0.13 eV, and may move the onsets by as much.", "The remaining notes are on the crystal's structure and ground state.", "An estimate puts this formula's other structure higher. It rests on a stored DFT result in the DFT code's r²SCAN, shifted by a fit to the scale of the DFT code's r²SCAN+rVV10. Only the shift depends on a structure that a learned potential relaxed."]}, "run_times": {"this_property": ["HSE06 single point with band energies, 2 runs (4 atoms, 100 k-points): 7 s (bands at 2 k-points) and 8 s (bands at 1 k-point) on 16 vCPUs (AMD EPYC).", "r²SCAN+rVV10 single point with independent-particle optics, 2 runs (4 atoms, 196 k-points): 9 s (1 k-point for the optics, 14 empty bands) and 55 s (25 empty bands) on 4 vCPUs (AMD EPYC).", "Together these used 8.3 vCPU-minutes."]}}